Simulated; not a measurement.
{"formula": "CuMnTe4O10", "space_group": "P4_2/nbc", "property": "Bader charges", "method": {"name": "r²SCAN+U (U = 1.7 eV on Mn), with Bader's analysis of the density", "program": "our DFT code", "known_error": "In our tests on over 100 crystals, our DFT code's and VASP's mean charges of an element differed by 0.01 e in the median, and by about 0.3 e at most, in perchlorates, where our DFT code's match a calculation with all the electrons."}, "notes": ["A Bader charge is not an oxidation state: in a salt it's usually smaller, and in an alloy it also counts how the atoms share the space.", "Our own script averages the atoms' charges, and gives any maximum of the density on a bond between two like atoms of a non-metal or metalloid to those atoms.", "The values leave out spin–orbit coupling.", "The remaining notes are on the crystal's structure and ground state.", "r²SCAN+U can choose the wrong magnetic order, or give one to a crystal that really has none."], "caution": "The crystal's structure or ground state is in some doubt; see the notes after the results.", "structure": {"origin_choice": 2, "cell": {"a": 8.799, "c": 12.725}, "sites": [["Cu", "4c", 0.25, 0.25, 0.25], ["Mn", "4a", 0.25, 0.25, 0], ["Te", "16k", 0.0378, 0.5703, 0.1174], ["O", "8j", 0.5477, 0.5477, 0.25], ["O", "16k", 0.0215, 0.1214, 0.9515], ["O", "16k", 0.1152, 0.1705, 0.3619]], "relaxed_in": "r²SCAN+U (U = 1.7 eV on Mn)", "starting_structure": "a calculated one from the Materials Project"}, "values": {"mean_charges_e": {"Cu": 1.26, "Mn": 1.59, "Te": 2.39, "O": -1.24}, "mean_basin_volumes_Å3": {"Cu": 9.7, "Mn": 9.7, "Te": 21.1, "O": 13.9}}, "ground_state": {"method": "r²SCAN+U", "program": "our DFT code", "energy_above_hull_meV_per_atom": 0, "magnetic_order": "antiferromagnetic", "kind_of_order_is_decided_in_this_method": false}, "notes_on_the_results": {"notes": ["The remaining notes are on the crystal's structure and ground state.", "The magnetic order is undecided, since the lowest states are too close to rank with confidence.", "The crystal has moments on Cu, which has no U, and in our tests on such compounds the gap in r²SCAN+U was typically a third of HSE06's."]}, "run_times": {"this_property": ["Our DFT code, r²SCAN+U single point with Bader charges (64 atoms, 36 k-points, spin-polarised): 3.8 min on 16 vCPUs (AMD EPYC)."]}}